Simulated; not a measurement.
{"formula": "Ti6NbIn3", "space_group": "P2_1/m", "property": "Bader charges", "method": {"name": "r²SCAN, with Bader's analysis of the density", "program": "our DFT code", "known_error": "In our tests on over 100 crystals, our DFT code's and VASP's mean charges of an element differed by 0.01 e in the median, and by about 0.3 e at most, in perchlorates, where our DFT code's match a calculation with all the electrons."}, "notes": ["Sites are numbered by element in the order of the structure's list, and are given only where an element's atoms differ by 0.05 e or more.", "A Bader charge is not an oxidation state: in a salt it's usually smaller, and in an alloy it also counts how the atoms share the space.", "Our own script averages the atoms' charges, and gives any maximum of the density on a bond between two like atoms of a non-metal or metalloid to those atoms.", "Electrons between the atoms, as in an electride, count as an atom's unless the density has a maximum there.", "The remaining notes are on the crystal's structure and ground state.", "r²SCAN can give a metal moments that are too large, or that the real one lacks, and can choose the wrong order."], "values": {"mean_charges_e": {"Ti": 0.75, "Nb": -0.99, "In": -1.17}, "charges_of_unlike_sites_e": {"Ti1": 0.76, "Ti2": 0.57, "Ti3": 0.77, "Ti4": 0.86, "Ti5": 0.74, "Ti6": 0.8, "In1": -1.04, "In2": -1.03, "In3": -1.43}, "mean_basin_volumes_Å3": {"Ti": 14.0, "Nb": 23.3, "In": 25.9}}, "structure": {"cell": {"a": 8.124, "b": 4.726, "c": 10.093, "beta": 106.89}, "sites": [["Ti", "2e", 0.0537, 0.25, 0.3853], ["Ti", "2e", 0.1537, 0.25, 0.6931], ["Ti", "2e", 0.2297, 0.25, 0.9842], ["Ti", "2e", 0.4564, 0.25, 0.5863], ["Ti", "2e", 0.6635, 0.25, 0.1965], ["Ti", "2e", 0.8714, 0.25, 0.8072], ["Nb", "2e", 0.9488, 0.25, 0.1022], ["In", "2e", 0.3446, 0.25, 0.2825], ["In", "2e", 0.5516, 0.25, 0.8946], ["In", "2e", 0.7693, 0.25, 0.4935]], "relaxed_in": "r²SCAN", "starting_structure": "a calculated one from the Alexandria database"}, "ground_state": {"method": "r²SCAN", "program": "our DFT code", "energy_above_hull_meV_per_atom": 22, "magnetic_order": "ferrimagnetic"}, "run_times": {"this_property": ["Our DFT code, r²SCAN single point with Bader charges (20 atoms, 288 k-points, spin-polarised): 6.4 min on 16 vCPUs (Intel Xeon)."]}}